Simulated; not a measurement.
{"formula": "Ga2Te3", "space_group": "Cc", "property": "relaxed structure and formation energy", "method": {"name": "r²SCAN+rVV10", "program": "dft", "known_error": "On compounds with a large volume per atom in our tests, it missed measured formation enthalpies by 0.06 eV per atom and volumes by 1.7% on average. Its competing phases and elements may have used any of our builds. Put on one zero, their energies agreed within 0.13 meV per atom in nine of ten, but about one magnetic run in fifty ended in another state."}, "notes": ["A learned potential took the relaxation's first steps, and DFT finished it. No distortion of lower symmetry was looked for, except any that an order of spins or orbitals brings, so the crystal may be unstable against one.", "The values with spin–orbit coupling rest on a further run, with no atom moved. All the others leave it out.", "The hull is built from a list of measured and predicted phases of these elements, in the same method. Most of those were relaxed by a learned potential and then loosely by DFT, which in a few left the potential's cell as it was.", "A label such as Ga1 counts that element's sites, in the structure's order.", "The formation energy is relative to α-Ga and trigonal Te.", "The relaxed crystal is itself among the listed phases, one from the Materials Project.", "Without spin–orbit coupling, a narrow gap in r²SCAN+rVV10 of a compound of Sb, Te, Hg or Tl can be too wide as well as too narrow.", "With spin–orbit coupling a gap in r²SCAN+rVV10 is usually too narrow, so it needn't be nearer the real one than the gap without."], "values": {"formation_energy_eV_per_atom": -0.382, "energy_above_hull_meV_per_atom": 0, "cohesive_energy_eV_per_atom": 3.1, "band_gap_eV": 0.94, "gap_is_direct": false, "least_direct_gap_eV": 1.1, "density_g_per_cm3": 5.56, "volume_Å3_per_atom": 31.17, "magnetic_order": "none", "formation_energy_with_spin_orbit_eV_per_atom": -0.375, "band_gap_with_spin_orbit_eV": 0.78, "least_direct_gap_with_spin_orbit_eV": 0.94, "dimensions_of_bonding": 3, "is_polar": true, "nearest_neighbours_Å": {"Ga–Te": 2.55}, "neighbours": {"Ga1": "4 Te (1 at 2.55, 1 at 2.66 and 2 at 2.67 Å) [GaTe₄ tetrahedron, angles 101 to 119°]", "Ga2": "4 Te at 2.57 to 2.68 Å [GaTe₄ tetrahedron, angles 104 to 112°]", "Te1": "2 Ga at 2.55 and 2.57 Å (103° apart)", "Te2": "3 Ga (1 at 2.66, 1 at 2.67 and 1 at 2.68 Å)", "Te3": "3 Ga (1 at 2.65, 1 at 2.66 and 1 at 2.67 Å)"}, "shortest_distances_of_other_pairs_Å": {"Ga–Ga": 4.0}, "lowest_mixture_of_other_formulas": [{"formula": "Ga7Te10", "space_group": "R32", "share_of_atoms": 0.907, "formation_energy_eV_per_atom": -0.388, "structure_is_from": "the Materials Project"}, {"formula": "Ga2Te5", "space_group": "I4/m", "share_of_atoms": 0.093, "formation_energy_eV_per_atom": -0.288, "structure_is_from": "the Materials Project"}], "energy_above_that_mixture_meV_per_atom": -4}, "measured": ["Measured on Ga2Te3 (F-43m): band gap 1.1 eV (298 K).", "Measured on Ga2Te3 (defect zincblende, F-43m): band gap 1.35 eV.", "Measured on Ga2Te3 (F-43m): band gap 1.3 eV.", "Measured on Ga2Te3 (F-43m): cohesive energy 3.04 eV per atom (heats of formation).", "Measured on Ga2Te3 (sphalerite, F-43m): density 5.75 g/cm³.", "Measured on Ga2Te3 (cubic, F-43m): density 5.57 g/cm³ (298 K).", "Measured on Ga2Te3 (F-43m): formation enthalpy -193 kJ/mol (298 K, calorimetry).", "Measured on Ga2Te3 (F-43m): formation enthalpy -193 kJ/mol, or -0.40006 eV/atom (298 K, calorimetry).", "Measured on Ga2Te3 (F-43m): formation enthalpy -199 kJ/mol, or -0.4125 eV/atom (298 K, calorimetry)."], "structure": {"cell": {"a": 7.231, "b": 12.634, "c": 7.21, "beta": 108.83}, "sites": [["Ga", "4a", 0, 0.0866, 0], ["Ga", "4a", 0.0283, 0.2497, 0.5032], ["Te", "4a", 0.1275, 0.4176, 0.3581], ["Te", "4a", 0.1384, 0.2637, 0.8915], ["Te", "4a", 0.1697, 0.0772, 0.3873]], "relaxed_in": "r²SCAN+rVV10", "before_relaxation": {"source": "a calculated one from the Materials Project", "space_group": "Cc", "cell": {"a": 7.298, "b": 12.794, "c": 7.257, "beta": 108.71}, "sites": [["Ga", "4a", 0, 0.0871, 0], ["Ga", "4a", 0.0292, 0.2489, 0.5024], ["Te", "4a", 0.1303, 0.4151, 0.3593], ["Te", "4a", 0.1408, 0.2615, 0.8907], ["Te", "4a", 0.165, 0.0766, 0.3857]]}}, "notes_on_the_results": {"notes": ["Through its 4 Te, each Ga shares corners with 7 Ga (Ga–Te–Ga 102 to 108°).", "Another structure of this formula, one from the Materials Project in space group Imm2, lies 11 meV per atom above the crystal.", "No moments survive from a start with parallel spins.", "The band gap is indirect, from Γ to a point near k = (0.36, 1, −0.35). The least direct gap lies at Γ. Here k is in the reciprocal axes of the conventional cell."]}, "run_times": {"relaxation_and_ground_state": ["The learned potential PET-MAD, first guess at the structure, which DFT may not use (10 atoms): 14 s on 4 vCPUs (Intel Xeon).", "r²SCAN+rVV10 single point, 2 runs (10 atoms): 11 s (3×3×3 k-mesh) and 27 s (36 k-points, spin-polarised) on 4 vCPUs (AMD EPYC).", "r²SCAN+rVV10 single point (10 atoms, 5×5×5 k-mesh): 9 s on 16 vCPUs (AMD EPYC).", "r²SCAN+rVV10 relaxation (10 atoms, 4×4×4 k-mesh, 5 steps): 19 s on 16 vCPUs (AMD EPYC).", "r²SCAN+rVV10 single point with band energies, 2 runs (10 atoms, 36 k-points): 8 s (bands at 46 k-points) and 12 s (bands at 79 k-points) on 16 vCPUs (AMD EPYC).", "r²SCAN+rVV10 single point with band energies (10 atoms, 36 k-points, bands at 30 k-points): 24 s on 4 vCPUs (AMD EPYC).", "r²SCAN+rVV10+SOC single point with band energies, 2 runs (10 atoms, 3×3×3 k-mesh): 15 s (with a search for the band edges over many further k-points) and 17 s (bands at 9 k-points) on 16 vCPUs (AMD EPYC).", "Together these used 26 vCPU-minutes."]}}